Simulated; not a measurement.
{"formula": "K2CeAg2Se4", "space_group": "C2/m", "property": "Bader charges", "method": {"name": "r²SCAN+rVV10, with Bader's analysis of the density", "program": "our DFT code", "known_error": "In our tests on over 100 crystals, our DFT code's and VASP's mean charges of an element differed by 0.01 e in the median, and by about 0.3 e at most, in perchlorates, where our DFT code's match a calculation with all the electrons."}, "notes": ["Sites are numbered by element in the order of the structure's list, and are given only where an element's atoms differ by 0.05 e or more.", "A Bader charge is not an oxidation state: in a salt it's usually smaller, and in an alloy it also counts how the atoms share the space.", "Our own script averages the atoms' charges, and gives any maximum of the density on a bond between two like atoms of a non-metal or metalloid to those atoms.", "The remaining notes are on the crystal's structure and ground state.", "r²SCAN leaves the 4f electron of trivalent Ce at the Fermi level, which can make an insulator a metal. A partly filled 4f shell has several states in r²SCAN, and a calculation can end in one that is up to 0.1 eV per atom above the lowest.", "r²SCAN+rVV10 puts Cu's and Ag's filled d levels too high, so such a compound's gap is typically 0.6 to 1.1 eV too narrow, and can close."], "caution": "The crystal's structure or ground state is in some doubt; see the notes after the results.", "structure": {"cell": {"a": 15.303, "b": 4.236, "c": 7.865, "beta": 110.47}, "sites": [["K", "4i", 0.1346, 0, 0.5714], ["Ag", "4i", 0.318, 0, 0.0139], ["Ce", "2a", 0, 0, 0], ["Se", "4i", 0.1968, 0, 0.2046], ["Se", "4i", 0.4901, 0, 0.2447]], "relaxed_in": "r²SCAN+rVV10", "starting_structure": "a calculated one from the Alexandria database"}, "values": {"mean_charges_e": {"K": 0.81, "Ag": 0.21, "Ce": 1.83, "Se": -0.97}, "charges_of_unlike_sites_e": {"Se1": -0.89, "Se2": -1.04}, "mean_basin_volumes_Å3": {"K": 21.3, "Ag": 20.2, "Ce": 19.4, "Se": 34.1}}, "ground_state": {"method": "r²SCAN+rVV10", "program": "our DFT code", "energy_above_hull_meV_per_atom": 0, "magnetic_order": "none"}, "notes_on_the_results": {"notes": ["The remaining notes are on the crystal's structure and ground state.", "Its Ce comes out tetravalent, with no moment, which is doubtful in a compound without N, O, F or Cl: in our tests Ce was trivalent in all 30 such compounds that had a gap and a measured structure, though most of their formulas ask for that. So the real crystal, if it exists, may have moments on Ce, and then a narrower gap or none, whatever the method's usual error."]}, "run_times": {"this_property": ["Our DFT code, r²SCAN+rVV10 single point with Bader charges (9 atoms, 200 k-points): 20 s on 16 vCPUs (Intel Xeon)."]}}